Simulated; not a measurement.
{"formula": "V3O5F", "space_group": "Pmn2_1", "property": "piezoelectric response", "method": {"name": "r²SCAN+U (U = 1 eV on V), from the Berry phases and stresses of strained cells, the Born charges and the vibrations at Γ, at 0 K, with those charges from Berry phases, and with the electronic permittivity in HSE06, in its magnetic order", "program": "dft", "known_error": "In our tests of r²SCAN on three crystals like wurtzite, d₃₃ was 2 to 20% from the measured one, and a soft crystal's coefficients, or those whose electrons' and atoms' parts largely cancel, can be much further off; none of those tests was on a magnet."}, "notes": ["Perturbation theory here doesn't take r²SCAN with spin, so the electronic permittivity, on which k² and g rest in part, is HSE06's. In our tests HSE06's electronic permittivity was 5% below the measured one in MnO, and 7 to 25% below PBEsol+U's in four oxides.", "The coefficients are the independent ones of one domain, in Voigt's notation, with x along a and y in the plane of a and b. e is for a held strain, and d for a free crystal. Both change sign in the inverted crystal.", "The remaining notes are on the crystal's structure and ground state.", "In our tests on oxides, the gap in r²SCAN with a U missed measured ones by 0.5 eV on average, and was about as often too wide as too narrow.", "r²SCAN+U can choose the wrong magnetic order, or give one to a crystal that really has none."], "caution": "Some of these results are doubtful; see the notes after them.", "structure": {"cell": {"a": 2.986, "b": 4.541, "c": 13.613}, "sites": [["V", "2a", 0, 0.2031, 0], ["V", "2a", 0, 0.2118, 0.3139], ["V", "2a", 0, 0.2915, 0.6569], ["O", "2a", 0, 0.5162, 0.2242], ["O", "2a", 0, 0.5741, 0.5506], ["O", "2a", 0, 0.9275, 0.0883], ["O", "2a", 0, 0.9543, 0.4208], ["O", "2a", 0, 0.9727, 0.7559], ["F", "2a", 0, 0.5593, 0.8863]], "relaxed_in": "r²SCAN+U (U = 1 eV on V)", "starting_structure": "a calculated one from the Materials Project"}, "values": {"largest_longitudinal_e_C_per_m2": 1.23, "largest_longitudinal_d_pC_per_N": 3.8, "largest_shear_d_pC_per_N": 9.5, "size_of_hydrostatic_d_pC_per_N": 2.4, "largest_longitudinal_g_mV_m_per_N": 18.0, "largest_thickness_coupling_k2_percent": 2.4, "largest_shear_thickness_coupling_k2_percent": 6.2, "largest_clamped_film_e31f_C_per_m2": 0.87, "largest_harvesting_figure_GPa": 3.7, "e_C_per_m2": {"e15": -0.27, "e24": 1.3, "e31": 0.67, "e32": 0.29, "e33": 0.53}, "d_pC_per_N": {"d15": -2.5, "d24": 9.5, "d31": 1.4, "d32": -0.7, "d33": 1.7}, "elastic_constants_GPa": {"C11": 363, "C12": 146, "C13": 147, "C22": 242, "C23": 145, "C33": 249, "C44": 137, "C55": 109, "C66": 108}}, "ground_state": {"method": "r²SCAN+U", "program": "dft", "energy_above_hull_meV_per_atom": 0, "magnetic_order": "ferromagnetic"}, "notes_on_the_results": {"notes": ["Those differ slightly, which adds to the error of any difference between the runs, and can by itself fail a check.", "The longitudinal e is largest in size along (x, y, z) = (0.00, 0.77, 0.64), at +1.23 C/m². Of that, −0.27 comes from the electrons with the atoms held, and +1.50 from the atoms' shifts.", "A plate's most nearly longitudinal thickness vibration has a coupling k² of up to 2.4%, with the plate's normal along (x, y, z) = (0.00, 0.86, 0.50). Along it, the static permittivity with the cell held is 22.1, and the stiffness against stretching is 309 GPa. A shear thickness vibration's k² is up to 6.2%, with the normal along b. Its motion is along (x, y, z) = (0.00, 0.00, 1.00), with an e of 1.30 C/m² in size and a stiffness at zero field of 137 GPa. The static permittivity along that normal is 21.0.", "In a film that its substrate holds in the plane, the transverse coefficient e₃₁,f, which is the charge on its faces for a stretch in the plane, is up to 0.87 C/m² in size, with the film's normal along (x, y, z) = (0.00, 0.76, 0.65). With that normal, e₃₁,f is −0.87 C/m² for a stretch along (x, y, z) = (0.00, −0.65, 0.76), against −0.09 for one across that. Of the −0.87, +0.01 comes from the electrons with the atoms held, and −0.88 from the atoms' shifts, to which the vibration at 266 cm⁻¹ (49% O, 35% V and 16% F, by kinetic energy) gives −0.73. The harvesting figure e₃₁,f²/ε is up to 3.7 GPa, with the normal along (x, y, z) = (0.00, 0.76, 0.65), where the film's relative permittivity is 23.4.", "In size, the largest longitudinal d is 3.8 pC/N, along (x, y, z) = (0.00, 0.77, 0.64). The largest voltage coefficient g of a plate with electrodes on its faces, which is d over the free crystal's permittivity, both along its normal, is 18.0 mV m/N, along (x, y, z) = (0.00, 0.79, 0.62). The largest shear coefficient of any cut is 9.5 pC/N in size, with the field along b, and the shear in a plane that contains the field. The hydrostatic coefficient, which is the polarisation that an equal pressure on all sides gives, is 2.4 pC/N in size. For a field along the polar axis, in whichever sense gives the larger result, the least of the three principal strain coefficients is −0.7 pC/N. That is no further from zero than its error of 0.8 pC/N, so its sign isn't settled.", "For comparison, the crystal was relaxed again and calculated wholly in PBEsol, with a U of 2.4 eV on V. Its volume there is 0.4% smaller. Its gap on the k-mesh is then 0.40 eV. That gives a largest longitudinal e of 1.40 C/m² and d of 5.0 pC/N. That relaxation, and any run in PBEsol with phonons or Berry phases, count in this record's times, but not in its values."]}, "run_times": {"this_property": ["r²SCAN+U finite-difference Γ-point phonons with their ground state (18 atoms, 192 k-points, spin-polarised): 36 min on 16 vCPUs (Intel Xeon).", "r²SCAN+U single point with Berry-phase polarisation, 44 runs (18 atoms, spin-polarised): from 21 s (312 k-points) to 3.4 min (600 k-points) on 16 vCPUs, summing to 67 min.", "HSE06 single point (18 atoms, 48 k-points, spin-polarised): 18 min on 16 vCPUs (AMD EPYC).", "HSE06 DFPT permittivity and Born charges with their ground state (18 atoms, 48 k-points, further k-points of its own for the field's response, spin-polarised): 9.3 min on 32 vCPUs (Intel Xeon).", "PBEsol+U single point, 5 runs (18 atoms, spin-polarised): from 17 s (24 k-points, light settings) to 94 s (192 k-points) on 4 vCPUs (Intel Xeon), summing to 3.1 min.", "PBEsol+U search for the lowest filling of the orbitals, 2 runs (18 atoms, 18 k-points, spin-polarised, light settings): 31 s to 1.9 min each on 4 vCPUs (Intel Xeon).", "PBEsol+U single point, 4 runs (18 atoms, spin-polarised): from 24 s (24 k-points, light settings) to 90 s (48 k-points) on 4 vCPUs (Intel Xeon), summing to 3.7 min.", "PBEsol+U relaxation (18 atoms, 120 k-points, spin-polarised, 6 steps): 36 s on 16 vCPUs (Intel Xeon).", "PBEsol+U single point with band energies, 2 runs (18 atoms, 192 k-points, spin-polarised): 22 s (bands at 29 k-points) and 51 s (bands at 152 k-points) on 16 vCPUs (Intel Xeon).", "PBEsol+U single point with band energies (18 atoms, 192 k-points, bands at 15 k-points, spin-polarised): 70 s on 4 vCPUs (Intel Xeon).", "PBEsol+U DFPT Γ-point phonons, permittivity and Born charges with their ground state (18 atoms, 192 k-points, further k-points of its own for the field's response, spin-polarised): 4.5 min on 16 vCPUs (Intel Xeon).", "PBEsol+U single point with Berry-phase polarisation, 7 runs (18 atoms, 600 k-points, spin-polarised): 58 s to 2.2 min each on 16 vCPUs (Intel Xeon), summing to 11 min.", "Together these used 42 vCPU-hours."]}}